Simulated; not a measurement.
{"formula": "TaVSe4", "space_group": "C2/m", "property": "relaxed structure and formation energy", "method": {"name": "r²SCAN+rVV10", "program": "dft", "known_error": "On layered crystals in our tests, it missed measured formation enthalpies by 0.08 eV per atom and volumes by 1.9% on average. Its competing phases and elements may have used any of our builds. Put on one zero, their energies agreed within 0.13 meV per atom in nine of ten, but about one magnetic run in fifty ended in another state."}, "notes": ["A learned potential took the relaxation's first steps, and DFT finished it. No distortion of lower symmetry was looked for, except any that an order of spins or orbitals brings, so the crystal may be unstable against one.", "The values with spin–orbit coupling rest on a further run, with no atom moved and the spins started along c. All the others leave it out.", "The hull is built from a list of measured and predicted phases of these elements, in the same method. Most of those were relaxed by a learned potential and then loosely by DFT, which in a few left the potential's cell as it was.", "In our tests the cohesive energies of 22 transition metals missed by 0.4 eV per atom on average, and a compound carries its elements' errors in proportion.", "The states at the Fermi level are averaged over about 0.1 eV.", "A label such as Se1 counts that element's sites, in the structure's order.", "The formation energy is relative to bcc Ta, bcc V and trigonal Se.", "Our list of phases has no other structure of this formula, so none was compared.", "Without a U, r²SCAN+rVV10 can turn an insulating sulfide or selenide with moments into a metal, as r²SCAN did GaV₄S₈ in our tests, though most such metals had no gap in HSE06 either.", "r²SCAN+rVV10 can give a metal moments that are too large, or that the real one lacks, and can choose the wrong order."], "values": {"formation_energy_eV_per_atom": -0.918, "energy_above_hull_meV_per_atom": 2, "cohesive_energy_eV_per_atom": 4.93, "band_gap_eV": 0.0, "states_at_fermi_level_per_eV_per_atom": 0.19, "unenhanced_sommerfeld_coefficient_mJ_per_K2_per_mol_of_atoms": 0.45, "density_g_per_cm3": 6.94, "volume_Å3_per_atom": 21.84, "magnetic_order": "antiferromagnetic", "kind_of_order_is_decided_in_this_method": true, "net_moment_μB_per_formula_unit": 0.0, "formation_energy_with_spin_orbit_eV_per_atom": -0.917, "band_gap_with_spin_orbit_eV": 0.0, "states_at_fermi_level_with_spin_orbit_per_eV_per_atom": 0.19, "dimensions_of_bonding": 2, "is_polar": false, "nearest_neighbours_Å": {"V–Se": 2.53, "Ta–Se": 2.57}, "neighbours": {"Ta": "6 Se at 2.57 Å and 2 Ta at 3.47 Å [TaSe₆ octahedron, angles 85 to 95°]", "V": "6 Se (4 at 2.53 and 2 at 2.56 Å) [VSe₆ octahedron, angles 86 to 94°]", "Se1": "2 V at 2.53 Å and 1 Ta at 2.57 Å", "Se2": "1 V at 2.56 Å and 2 Ta at 2.57 Å"}, "shortest_distances_of_other_pairs_Å": {"V–V": 3.47, "Ta–V": 3.5}, "lowest_mixture_of_other_formulas": [{"formula": "Ta2VSe6", "space_group": "C2/m", "share_of_atoms": 0.562, "formation_energy_eV_per_atom": -0.933, "structure_is_from": "Alexandria"}, {"formula": "V5Se8", "space_group": "C2/m", "share_of_atoms": 0.271, "formation_energy_eV_per_atom": -0.987, "structure_is_from": "the Materials Project"}, {"formula": "TaSe3", "space_group": "P2_1/m", "share_of_atoms": 0.167, "formation_energy_eV_per_atom": -0.762, "structure_is_from": "the Materials Project"}], "energy_above_that_mixture_meV_per_atom": 2}, "structure": {"cell": {"a": 13.8, "b": 3.474, "c": 6.067, "beta": 115.69}, "sites": [["Ta", "2a", 0, 0, 0], ["V", "2d", 0, 0.5, 0.5], ["Se", "4i", 0.125, 0, 0.4605], ["Se", "4i", 0.3721, 0, 0.0441]], "relaxed_in": "r²SCAN+rVV10", "before_relaxation": {"source": "a calculated one from the Alexandria database", "space_group": "C2/m", "cell": {"a": 14.899, "b": 3.457, "c": 5.998, "beta": 113.35}, "sites": [["Ta", "2a", 0, 0, 0], ["V", "2d", 0, 0.5, 0.5], ["Se", "4i", 0.1158, 0, 0.4544], ["Se", "4i", 0.3807, 0, 0.0566]]}}, "notes_on_the_results": {"notes": ["Through its 6 Se, Ta shares edges with 2 Ta and 4 V. Through its 6 Se, V shares edges with 4 Ta and 2 V.", "The strongest bonds, judged by their lengths, form layers, and the shortest contact between those is Se–Se at 3.62 Å.", "It has no gap, as the valence and conduction bands overlap, by at least 0.21 eV.", "With spin–orbit coupling it has no gap, as the valence and conduction bands overlap by at least 0.08 eV. Without it there is none, as they overlap by at least 0.21 eV. The two overlaps come from different k-points, so a change in them needn't all be the coupling's."]}, "run_times": {"relaxation_and_ground_state": ["The learned potential PET-OMat, first guess at the structure, which DFT may not use (6 atoms): 14 s on 4 vCPUs (AMD EPYC).", "r²SCAN+rVV10 single point, 2 runs (6 atoms): 12 s (64 k-points, spin-polarised) and 12 s (384 k-points, light settings) on 4 vCPUs (AMD EPYC).", "r²SCAN+rVV10 single point, 19 runs (spin-polarised, light settings): from 7 s (6 atoms, 384 k-points) to 64 s (24 atoms, 120 k-points) on 16 vCPUs (AMD EPYC), summing to 5.6 min.", "r²SCAN+rVV10 relaxation, 6 runs (spin-polarised): from 14 s (6 atoms, 288 k-points, 4 steps) to 39 s (12 atoms, 180 k-points, 7 steps) on 16 vCPUs (AMD EPYC), summing to 2.9 min.", "r²SCAN+rVV10 single point with band energies, 3 runs (12 atoms, 384 k-points, spin-polarised): from 33 s (bands at 30 k-points) to 70 s (bands at 236 k-points) on 16 vCPUs (AMD EPYC), summing to 2.3 min.", "r²SCAN+rVV10 single point with density of states (12 atoms, 100 k-points, 800-point k-mesh for the density of states, spin-polarised): 33 s on 16 vCPUs (AMD EPYC).", "r²SCAN+rVV10+SOC single point with density of states (12 atoms, 100 k-points, 800-point k-mesh for the density of states): 96 s on 16 vCPUs (AMD EPYC).", "r²SCAN+rVV10+SOC single point with band energies (12 atoms, 100 k-points, bands at 14 k-points): 39 s on 16 vCPUs (AMD EPYC).", "Together these used 3.7 vCPU-hours."]}}